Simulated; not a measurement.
{"material": "amorphous Al₂Mg₂O₅ on Si", "family": "amorphous insulators on silicon, germanium and other cubic channels", "design": {"channel": "Si", "host": "Al", "guest": "Mg", "share": 0.5, "nitrogen": 0}, "what": "one periodic stack of amorphous Al₂Mg₂O₅ and Si(001), with two interfaces", "formula": "Al32Mg32O96Si88", "method": "A stack is periodic, with two abrupt interfaces on Si(001), and has no native oxide, interlayer, hydrogen or fixed charge. The insulator has just enough extra anions to take the electrons of the faces' cut bonds. The insulator was melted and quenched between the faces by the learned potential PET-MAD, with every mass set to 25 u, under restraints that keep the channel whole, its back bonds free of anions, the anions apart and the film unpolarised. Then r²SCAN relaxed it for up to about eight steps at one k-point, with the channel's inner planes held, and lined up the two sides by the potentials at their atoms. The insulator's edges are medians over 6 cells of the glass alone, which PET-MAD quenched and r²SCAN relaxed. They are from PBE0 with 1/ε∞ of exact exchange, in one snapshot of PET-MAD's zero-point and 300 K vibrations. The channel's edges are HSE06's at r²SCAN's lattice, with the valence edge raised as spin–orbit coupling raises r²SCAN's. The code is our DFT code, but for the channel's lattice and spin–orbit shift and the glass's ε∞, which are VASP's.", "check_against_measurements": {"summary": "This method failed its check, against internal photoemission from one group on 12 channels and photoemission from seven groups on silicon. Between channels, a change in the insulator's conduction edge over the channel's valence edge was 0.68 eV off (root mean square), where 0.5 was allowed and predicting no change gives 0.70. A change of insulator was 0.69 eV off for electrons, against 0.64, and 0.87 for holes, against 0.92. Without silica, both were about twice as far off as predicting no change. Against internal photoemission, the conduction edges of insulators other than silica lay 0.5 eV too low on silicon, on average, and 0.5 eV too high on germanium. Barriers for holes were 0.7 eV too high on average, and Al₂O₃'s and HfO₂'s on silicon 0.9 to 2.3 eV too high. Nine of the alloy channels weren't compared, SiGe among them. The channel's gap, which the barrier for electrons subtracts, is unchecked, as are the density, the permittivity and the bonds.", "properties": {}}, "caveats": ["The potential feels no long-range field, and it sets where the ions near the interface end up, and so the interface's dipole. Melting eight pairs again in r²SCAN moved their mean barriers by up to 0.7 eV, and the standard errors leave that out.", "A stack has a gap if r²SCAN gives it over 0.3 eV at its one k-point. The others are averaged in, and the mean is unsound if they are the majority.", "By our own rule, a cell is partly crystallised if its cations' strongest Bragg peak is over half a perfect crystal's. Glassy ones have 0.15 to 0.4 of it, and some lie between.", "The hybrid's gaps of these glasses can miss those of real films by about 2 eV either way. Silica's is 9.9 eV against a measured 8.9 (Afanas'ev and Stesmans, 2000)."], "against_photoemission": "This very pair wasn't compared. In the check's Al₂O₃ on Si, the insulator's conduction edge over the channel's valence edge is 1.37 eV below the median of 4 series of measurements (whose values span 0.6 eV), and the barrier for holes is 1.87 eV above the median of 6 series of measurements (whose values span 1.0 eV). In the check's Al₂Hf₂O₇ on Si, the insulator's conduction edge over the channel's valence edge is 0.76 eV below one group's measured value, and the barrier for holes is 1.77 eV above one group's measured value. In the check's AlLaO₃ on Si, the insulator's conduction edge over the channel's valence edge is within 0.1 eV of one group's measured value, and the barrier for holes is 0.36 eV above what follows from that group's gap of the insulator. In the check's MgO on Si, the insulator's conduction edge over the channel's valence edge is 0.80 eV below one group's measured value, and the barrier for holes is 0.31 eV above what follows from that group's gap of the insulator. This design may miss by another amount.", "this_stack": {"electron_barrier_ev": 1.369, "hole_barrier_ev": 4.106, "r2scan_gap_at_one_k_point_ev": 1.06}, "mean_of_all_stacks": {"electron_barrier_ev": 1.534, "hole_barrier_ev": 3.94, "percent_with_a_gap": 100.0}, "partly_crystallised": false, "strongest_bragg_peak_of_the_cations": 0.216, "mean_atom_of_the_channel_faces": {"bonds_to_insulator_anions": 2.0, "bonds_to_insulator_cations": 0.0, "bonds_along_the_face": 0.0, "share_with_under_four_bonds": 0.0}, "largest_force_left_ev_angstrom": 0.052, "quench_ps": 13.8, "structure_from_learned_potential": {"lattice_angstrom": [[10.88, 0.0, 0.0], [0.0, 10.88, 0.0], [0.0, 0.0, 31.667]], "sites_fractional": [["Si", 0.9665, 0.9683, 0.4323], ["Si", 0.2796, 0.2658, 0.4314], ["Si", 0.9861, 0.4795, 0.4292], ["Si", 0.269, 0.7828, 0.4314], ["Si", 0.4867, 0.9805, 0.4293], ["Si", 0.7633, 0.2847, 0.4322], ["Si", 0.4735, 0.4856, 0.4331], ["Si", 0.7643, 0.7523, 0.4328], ["Si", 0.1325, 0.3708, 0.3888], ["Si", 0.3817, 0.1256, 0.3867], ["Si", 0.1208, 0.8796, 0.3885], ["Si", 0.3676, 0.6271, 0.3898], ["Si", 0.6198, 0.3832, 0.3884], ["Si", 0.8659, 0.1249, 0.3922], ["Si", 0.6236, 0.8646, 0.3886], ["Si", 0.877, 0.6219, 0.3871], ["Si", 0.999, 0.246, 0.3466], ["Si", 0.2492, 0.0036, 0.3447], ["Si", 0.0015, 0.7503, 0.3445], ["Si", 0.2476, 0.5016, 0.3447], ["Si", 0.5034, 0.2517, 0.344], ["Si", 0.7479, 0.9978, 0.346], ["Si", 0.4977, 0.7446, 0.3447], ["Si", 0.7482, 0.5012, 0.344], ["Si", 0.125, 0.125, 0.3006], ["Si", 0.375, 0.375, 0.3006], ["Si", 0.125, 0.625, 0.3006], ["Si", 0.375, 0.875, 0.3006], ["Si", 0.625, 0.125, 0.3006], ["Si", 0.875, 0.375, 0.3006], ["Si", 0.625, 0.625, 0.3006], ["Si", 0.875, 0.875, 0.3006], ["Si", 0.0, 0.0, 0.2577], ["Si", 0.25, 0.25, 0.2577], ["Si", 0.0, 0.5, 0.2577], ["Si", 0.25, 0.75, 0.2577], ["Si", 0.5, 0.0, 0.2577], ["Si", 0.75, 0.25, 0.2577], ["Si", 0.5, 0.5, 0.2577], ["Si", 0.75, 0.75, 0.2577], ["Si", 0.125, 0.375, 0.2147], ["Si", 0.375, 0.125, 0.2147], ["Si", 0.125, 0.875, 0.2147], ["Si", 0.375, 0.625, 0.2147], ["Si", 0.625, 0.375, 0.2147], ["Si", 0.875, 0.125, 0.2147], ["Si", 0.625, 0.875, 0.2147], ["Si", 0.875, 0.625, 0.2147], ["Si", 0.0, 0.25, 0.1718], ["Si", 0.25, 0.0, 0.1718], ["Si", 0.0, 0.75, 0.1718], ["Si", 0.25, 0.5, 0.1718], ["Si", 0.5, 0.25, 0.1718], ["Si", 0.75, 0.0, 0.1718], ["Si", 0.5, 0.75, 0.1718], ["Si", 0.75, 0.5, 0.1718], ["Si", 0.125, 0.125, 0.1288], ["Si", 0.375, 0.375, 0.1288], ["Si", 0.125, 0.625, 0.1288], ["Si", 0.375, 0.875, 0.1288], ["Si", 0.625, 0.125, 0.1288], ["Si", 0.875, 0.375, 0.1288], ["Si", 0.625, 0.625, 0.1288], ["Si", 0.875, 0.875, 0.1288], ["Si", 0.9976, 0.0042, 0.0856], ["Si", 0.2504, 0.2503, 0.0883], ["Si", 0.9978, 0.5035, 0.0862], ["Si", 0.2505, 0.7499, 0.0852], ["Si", 0.5033, 0.9991, 0.0845], ["Si", 0.7483, 0.2518, 0.0836], ["Si", 0.4997, 0.4987, 0.0847], ["Si", 0.7464, 0.7584, 0.0859], ["Si", 0.1285, 0.3777, 0.0467], ["Si", 0.3741, 0.1277, 0.0452], ["Si", 0.1248, 0.8777, 0.0439], ["Si", 0.3757, 0.627, 0.0413], ["Si", 0.6238, 0.3751, 0.039], ["Si", 0.8793, 0.1337, 0.04], ["Si", 0.6299, 0.8836, 0.038], ["Si", 0.8744, 0.6346, 0.0452], ["Si", 0.0356, 0.2385, 0.0014], ["Si", 0.2353, 0.021, 0.0028], ["Si", 0.9813, 0.7737, 0.0012], ["Si", 0.2602, 0.4822, 0.0013], ["Si", 0.4653, 0.2699, 0.9998], ["Si", 0.779, 0.9959, 0.994], ["Si", 0.5252, 0.7287, 0.9996], ["Si", 0.7376, 0.5292, 0.0024], ["Mg", 0.0713, 0.8432, 0.5137], ["O", 0.4391, 0.9663, 0.8846], ["O", 0.1919, 0.3728, 0.5629], ["Al", 0.9895, 0.4888, 0.6246], ["Mg", 0.8717, 0.743, 0.5849], ["Al", 0.5507, 0.1993, 0.8289], ["O", 0.2475, 0.8661, 0.6393], ["Al", 0.6425, 0.4119, 0.694], ["O", 0.9582, 0.7166, 0.5322], ["O", 0.406, 0.6502, 0.7714], ["O", 0.9657, 0.3313, 0.6222], ["Al", 0.5868, 0.6441, 0.5129], ["O", 0.241, 0.875, 0.8022], ["Al", 0.5582, 0.837, 0.5783], ["O", 0.3775, 0.3753, 0.4456], ["O", 0.3572, 0.1203, 0.6993], ["O", 0.4639, 0.7771, 0.9567], ["O", 0.3372, 0.6125, 0.628], ["Al", 0.4993, 0.6927, 0.7276], ["Mg", 0.6221, 0.9374, 0.8625], ["O", 0.8326, 0.4911, 0.5397], ["O", 0.6187, 0.7765, 0.751], ["O", 0.8984, 0.1008, 0.693], ["Al", 0.0948, 0.4077, 0.923], ["Al", 0.6215, 0.9386, 0.7612], ["O", 0.0392, 0.3028, 0.7158], ["O", 0.7161, 0.3391, 0.9046], ["Al", 0.6053, 0.6093, 0.876], ["O", 0.8751, 0.8776, 0.9854], ["O", 0.2188, 0.7567, 0.4799], ["Mg", 0.7677, 0.146, 0.7321], ["Mg", 0.1405, 0.7371, 0.6079], ["O", 0.2808, 0.7385, 0.8969], ["Al", 0.1819, 0.4563, 0.7916], ["O", 0.4917, 0.9767, 0.5896], ["O", 0.6988, 0.3337, 0.5807], ["O", 0.4896, 0.4967, 0.8882], ["O", 0.4417, 0.1422, 0.7909], ["Mg", 0.2445, 0.9955, 0.6829], ["O", 0.7626, 0.5983, 0.8855], ["O", 0.4362, 0.4379, 0.5909], ["O", 0.0413, 0.7788, 0.7646], ["Al", 0.8775, 0.6058, 0.5047], ["Al", 0.1041, 0.9311, 0.776], ["O", 0.7169, 0.2687, 0.4802], ["O", 0.5211, 0.5496, 0.4762], ["O", 0.8328, 0.8065, 0.6987], ["O", 0.7745, 0.042, 0.9446], ["Mg", 0.9179, 0.6801, 0.6713], ["Al", 0.4971, 0.4462, 0.8308], ["Al", 0.3096, 0.7434, 0.5283], ["Mg", 0.1801, 0.2305, 0.5269], ["O", 0.7363, 0.6801, 0.4819], ["O", 0.6248, 0.4899, 0.6416], ["Mg", 0.5124, 0.7426, 0.8091], ["Al", 0.0032, 0.6416, 0.7987], ["O", 0.4856, 0.3206, 0.7163], ["O", 0.2225, 0.2005, 0.4711], ["Mg", 0.8987, 0.9035, 0.9198], ["O", 0.0217, 0.302, 0.9558], ["O", 0.9687, 0.4344, 0.8879], ["O", 0.1049, 0.5637, 0.5958], ["O", 0.0143, 0.9961, 0.4814], ["O", 0.2493, 0.1224, 0.5758], ["O", 0.1203, 0.1058, 0.6509], ["Mg", 0.8504, 0.089, 0.8155], ["Mg", 0.3083, 0.548, 0.9067], ["O", 0.2832, 0.9758, 0.9563], ["Al", 0.9423, 0.0834, 0.5219], ["O", 0.4859, 0.2062, 0.9535], ["O", 0.1901, 0.5159, 0.9563], ["O", 0.4369, 0.2458, 0.8684], ["O", 0.7014, 0.2581, 0.6811], ["Mg", 0.1354, 0.2581, 0.6116], ["O", 0.4933, 0.2065, 0.5439], ["O", 0.5935, 0.062, 0.7237], ["Mg", 0.3649, 0.1038, 0.9146], ["O", 0.5297, 0.9211, 0.8068], ["O", 0.2811, 0.5928, 0.5425], ["Mg", 0.8403, 0.2192, 0.6434], ["Al", 0.2747, 0.4943, 0.59], ["Al", 0.0508, 0.1396, 0.7009], ["O", 0.8245, 0.4901, 0.964], ["Mg", 0.3722, 0.2742, 0.6669], ["O", 0.8524, 0.5805, 0.6181], ["Mg", 0.7807, 0.1726, 0.9002], ["O", 0.8661, 0.2455, 0.7795], ["O", 0.879, 0.3791, 0.4397], ["Al", 0.4652, 0.164, 0.7362], ["Mg", 0.5398, 0.3293, 0.9127], ["O", 0.7795, 0.0906, 0.5327], ["O", 0.0388, 0.7447, 0.9558], ["O", 0.5925, 0.5792, 0.8204], ["O", 0.144, 0.3157, 0.8165], ["Mg", 0.8528, 0.8224, 0.7568], ["O", 0.2295, 0.472, 0.7375], ["O", 0.9979, 0.7009, 0.8525], ["Al", 0.3696, 0.7631, 0.6474], ["Mg", 0.6186, 0.1419, 0.5063], ["O", 0.7864, 0.8566, 0.873], ["O", 0.3785, 0.8809, 0.4416], ["O", 0.383, 0.7732, 0.7021], ["O", 0.6197, 0.5928, 0.5658], ["Mg", 0.704, 0.5713, 0.7678], ["O", 0.1313, 0.1253, 0.9926], ["O", 0.5182, 0.7457, 0.6232], ["O", 0.7816, 0.4497, 0.7281], ["Al", 0.7957, 0.9923, 0.5763], ["Mg", 0.1641, 0.7633, 0.8491], ["Al", 0.5084, 0.5759, 0.6124], ["O", 0.1704, 0.6142, 0.8078], ["Mg", 0.8255, 0.3108, 0.5303], ["O", 0.5631, 0.5446, 0.7221], ["Al", 0.137, 0.4248, 0.6948], ["O", 0.5971, 0.3405, 0.8101], ["O", 0.5542, 0.026, 0.4702], ["O", 0.3716, 0.3858, 0.9869], ["O", 0.7222, 0.8478, 0.5735], ["O", 0.9935, 0.2302, 0.5284], ["O", 0.0202, 0.0098, 0.8132], ["O", 0.0288, 0.5355, 0.6778], ["O", 0.4807, 0.7638, 0.532], ["O", 0.9386, 0.1654, 0.8676], ["O", 0.2023, 0.8366, 0.5575], ["O", 0.3485, 0.4204, 0.8113], ["Al", 0.8403, 0.7169, 0.8542], ["Mg", 0.41, 0.4629, 0.748], ["Mg", 0.1156, 0.5211, 0.5315], ["Al", 0.0718, 0.0661, 0.863], ["O", 0.1246, 0.0187, 0.7303], ["Mg", 0.8846, 0.9387, 0.6629], ["O", 0.2302, 0.3867, 0.8924], ["Mg", 0.6071, 0.1095, 0.6553], ["O", 0.8314, 0.6787, 0.7976], ["Mg", 0.1463, 0.9824, 0.5973], ["Al", 0.4116, 0.1104, 0.5793], ["O", 0.8687, 0.8563, 0.4449], ["Mg", 0.169, 0.8461, 0.9347], ["Al", 0.9135, 0.3719, 0.748], ["Mg", 0.3656, 0.9998, 0.8241], ["O", 0.9943, 0.4779, 0.7827], ["O", 0.2269, 0.3687, 0.6527], ["Mg", 0.2462, 0.7176, 0.7621], ["O", 0.6281, 0.624, 0.9853], ["O", 0.0091, 0.5388, 0.4773], ["O", 0.4801, 0.2052, 0.6234], ["Mg", 0.9722, 0.3239, 0.8348], ["O", 0.765, 0.0528, 0.6262], ["O", 0.9646, 0.9823, 0.5661], ["O", 0.6735, 0.1114, 0.851], ["O", 0.5388, 0.7534, 0.8737], ["Al", 0.8223, 0.4586, 0.9106], ["Al", 0.2734, 0.2851, 0.8501], ["O", 0.0651, 0.9395, 0.8971], ["Al", 0.7362, 0.4936, 0.5892], ["O", 0.7741, 0.9823, 0.7722], ["Al", 0.537, 0.3125, 0.5833], ["Al", 0.4228, 0.819, 0.9064], ["O", 0.9822, 0.8068, 0.6292], ["O", 0.2287, 0.1248, 0.8643]]}, "structure_after_r2scan": {"lattice_angstrom": [[10.88, 0.0, 0.0], [0.0, 10.88, 0.0], [0.0, 0.0, 31.667]], "sites_fractional": [["Si", 0.969, 0.9631, 0.4313], ["Si", 0.2803, 0.2604, 0.4288], ["Si", 0.9884, 0.4746, 0.4271], ["Si", 0.2713, 0.7773, 0.43], ["Si", 0.4892, 0.9748, 0.4277], ["Si", 0.7662, 0.2792, 0.4307], ["Si", 0.4746, 0.4785, 0.4301], ["Si", 0.7681, 0.7463, 0.4312], ["Si", 0.1336, 0.3671, 0.3874], ["Si", 0.3844, 0.121, 0.3857], ["Si", 0.1223, 0.8756, 0.3879], ["Si", 0.3688, 0.6231, 0.3885], ["Si", 0.622, 0.3775, 0.3871], ["Si", 0.8686, 0.1206, 0.3917], ["Si", 0.6254, 0.8587, 0.3879], ["Si", 0.88, 0.6181, 0.3858], ["Si", 0.9982, 0.2447, 0.3458], ["Si", 0.2494, 0.002, 0.3441], ["Si", 0.0012, 0.7495, 0.3436], ["Si", 0.2472, 0.4998, 0.3437], ["Si", 0.5025, 0.2496, 0.343], ["Si", 0.7477, 0.9953, 0.3456], ["Si", 0.4971, 0.7432, 0.3439], ["Si", 0.7479, 0.4993, 0.3433], ["Si", 0.125, 0.125, 0.3006], ["Si", 0.375, 0.375, 0.3006], ["Si", 0.125, 0.625, 0.3006], ["Si", 0.375, 0.875, 0.3006], ["Si", 0.625, 0.125, 0.3006], ["Si", 0.875, 0.375, 0.3006], ["Si", 0.625, 0.625, 0.3006], ["Si", 0.875, 0.875, 0.3006], ["Si", 0.0, 0.0, 0.2577], ["Si", 0.25, 0.25, 0.2577], ["Si", 0.0, 0.5, 0.2577], ["Si", 0.25, 0.75, 0.2577], ["Si", 0.5, 0.0, 0.2577], ["Si", 0.75, 0.25, 0.2577], ["Si", 0.5, 0.5, 0.2577], ["Si", 0.75, 0.75, 0.2577], ["Si", 0.125, 0.375, 0.2147], ["Si", 0.375, 0.125, 0.2147], ["Si", 0.125, 0.875, 0.2147], ["Si", 0.375, 0.625, 0.2147], ["Si", 0.625, 0.375, 0.2147], ["Si", 0.875, 0.125, 0.2147], ["Si", 0.625, 0.875, 0.2147], ["Si", 0.875, 0.625, 0.2147], ["Si", 0.0, 0.25, 0.1718], ["Si", 0.25, 0.0, 0.1718], ["Si", 0.0, 0.75, 0.1718], ["Si", 0.25, 0.5, 0.1718], ["Si", 0.5, 0.25, 0.1718], ["Si", 0.75, 0.0, 0.1718], ["Si", 0.5, 0.75, 0.1718], ["Si", 0.75, 0.5, 0.1718], ["Si", 0.125, 0.125, 0.1288], ["Si", 0.375, 0.375, 0.1288], ["Si", 0.125, 0.625, 0.1288], ["Si", 0.375, 0.875, 0.1288], ["Si", 0.625, 0.125, 0.1288], ["Si", 0.875, 0.375, 0.1288], ["Si", 0.625, 0.625, 0.1288], ["Si", 0.875, 0.875, 0.1288], ["Si", 0.9963, 0.0044, 0.0852], ["Si", 0.2493, 0.2511, 0.0882], ["Si", 0.9972, 0.5036, 0.0862], ["Si", 0.2503, 0.7496, 0.0851], ["Si", 0.5029, 0.999, 0.0845], ["Si", 0.7474, 0.2519, 0.0833], ["Si", 0.4984, 0.4985, 0.0842], ["Si", 0.747, 0.7583, 0.0853], ["Si", 0.1256, 0.3769, 0.0464], ["Si", 0.3717, 0.1261, 0.0454], ["Si", 0.1223, 0.8753, 0.0436], ["Si", 0.3741, 0.6267, 0.0405], ["Si", 0.6209, 0.3737, 0.038], ["Si", 0.877, 0.1331, 0.0389], ["Si", 0.6285, 0.8836, 0.0373], ["Si", 0.8734, 0.6319, 0.0441], ["Si", 0.0344, 0.2373, 0.0007], ["Si", 0.2312, 0.0207, 0.0036], ["Si", 0.978, 0.7732, 0.0003], ["Si", 0.2579, 0.4804, 0.0011], ["Si", 0.4601, 0.2671, 0.9992], ["Si", 0.7772, 0.9946, 0.9926], ["Si", 0.5249, 0.7281, 0.999], ["Si", 0.735, 0.5276, 0.0013], ["Mg", 0.079, 0.8329, 0.5127], ["O", 0.443, 0.9669, 0.885], ["O", 0.1978, 0.363, 0.5611], ["Al", 0.994, 0.4784, 0.623], ["Mg", 0.8828, 0.7344, 0.5834], ["Al", 0.5682, 0.2044, 0.825], ["O", 0.258, 0.8583, 0.6385], ["Al", 0.6501, 0.4062, 0.6923], ["O", 0.9644, 0.7073, 0.5301], ["O", 0.4118, 0.657, 0.7657], ["O", 0.9706, 0.3211, 0.6198], ["Al", 0.5911, 0.6311, 0.5102], ["O", 0.2433, 0.8734, 0.8025], ["Al", 0.5663, 0.8286, 0.5725], ["O", 0.3771, 0.3704, 0.443], ["O", 0.361, 0.1222, 0.6984], ["O", 0.4642, 0.7767, 0.9558], ["O", 0.3411, 0.6073, 0.628], ["Al", 0.5224, 0.6927, 0.7255], ["Mg", 0.6273, 0.936, 0.8623], ["O", 0.8386, 0.4817, 0.5379], ["O", 0.6324, 0.7801, 0.753], ["O", 0.9062, 0.0935, 0.6913], ["Al", 0.0961, 0.4053, 0.9221], ["Al", 0.6233, 0.942, 0.7615], ["O", 0.0498, 0.293, 0.714], ["O", 0.7196, 0.3328, 0.9016], ["Al", 0.6022, 0.6072, 0.8768], ["O", 0.8724, 0.8761, 0.9843], ["O", 0.2246, 0.7466, 0.4785], ["Mg", 0.7763, 0.1399, 0.7307], ["Mg", 0.1543, 0.7243, 0.6086], ["O", 0.2841, 0.7364, 0.8965], ["Al", 0.1863, 0.4503, 0.7901], ["O", 0.4979, 0.9673, 0.5826], ["O", 0.7024, 0.3247, 0.579], ["O", 0.4896, 0.4965, 0.8916], ["O", 0.4535, 0.1452, 0.7897], ["Mg", 0.2565, 0.99, 0.6814], ["O", 0.7607, 0.5917, 0.8841], ["O", 0.4389, 0.426, 0.5921], ["O", 0.0464, 0.7689, 0.765], ["Al", 0.8832, 0.5965, 0.5031], ["Al", 0.1056, 0.9228, 0.774], ["O", 0.7212, 0.2607, 0.4787], ["O", 0.5254, 0.5403, 0.4729], ["O", 0.8379, 0.7968, 0.6966], ["O", 0.7711, 0.039, 0.9431], ["Mg", 0.9234, 0.6701, 0.6698], ["Al", 0.4961, 0.4309, 0.8343], ["Al", 0.3164, 0.732, 0.5268], ["Mg", 0.185, 0.2218, 0.5248], ["O", 0.7417, 0.6707, 0.4795], ["O", 0.6305, 0.485, 0.6402], ["Mg", 0.5188, 0.739, 0.8072], ["Al", 0.0066, 0.6329, 0.7985], ["O", 0.4933, 0.3213, 0.7137], ["O", 0.2227, 0.1945, 0.4684], ["Mg", 0.9119, 0.884, 0.9178], ["O", 0.0205, 0.3021, 0.955], ["O", 0.9704, 0.4299, 0.8864], ["O", 0.1099, 0.5536, 0.5945], ["O", 0.0186, 0.9866, 0.4805], ["O", 0.2535, 0.1111, 0.5729], ["O", 0.1286, 0.0974, 0.6488], ["Mg", 0.8603, 0.0806, 0.8141], ["Mg", 0.3093, 0.5471, 0.9066], ["O", 0.2816, 0.9726, 0.9575], ["Al", 0.9474, 0.0742, 0.5212], ["O", 0.4789, 0.2043, 0.9521], ["O", 0.1882, 0.5155, 0.9557], ["O", 0.4558, 0.2704, 0.8624], ["O", 0.7069, 0.2512, 0.6784], ["Mg", 0.1402, 0.2481, 0.6092], ["O", 0.4953, 0.2018, 0.5414], ["O", 0.5984, 0.0627, 0.723], ["Mg", 0.3615, 0.0937, 0.9178], ["O", 0.5318, 0.9203, 0.8068], ["O", 0.2895, 0.5827, 0.5426], ["Mg", 0.8468, 0.2095, 0.6419], ["Al", 0.2774, 0.4829, 0.5908], ["Al", 0.0596, 0.13, 0.6989], ["O", 0.8184, 0.4861, 0.9622], ["Mg", 0.381, 0.2732, 0.6639], ["O", 0.858, 0.5709, 0.616], ["Mg", 0.7895, 0.1675, 0.8992], ["O", 0.8759, 0.2379, 0.779], ["O", 0.8794, 0.3765, 0.4377], ["Al", 0.4711, 0.1663, 0.7345], ["Mg", 0.5457, 0.3288, 0.9144], ["O", 0.7844, 0.0822, 0.5316], ["O", 0.0308, 0.7493, 0.953], ["O", 0.5822, 0.5716, 0.8223], ["O", 0.1506, 0.3088, 0.8151], ["Mg", 0.8262, 0.7989, 0.7551], ["O", 0.2361, 0.4642, 0.736], ["O", 0.9968, 0.6952, 0.8519], ["Al", 0.3856, 0.7597, 0.6441], ["Mg", 0.6229, 0.1341, 0.505], ["O", 0.7919, 0.8505, 0.8709], ["O", 0.3778, 0.8784, 0.4395], ["O", 0.4327, 0.7865, 0.6947], ["O", 0.6222, 0.5759, 0.5622], ["Mg", 0.6997, 0.512, 0.7759], ["O", 0.1289, 0.1238, 0.99], ["O", 0.5242, 0.7344, 0.6152], ["O", 0.7891, 0.4308, 0.7276], ["Al", 0.8008, 0.9828, 0.5749], ["Mg", 0.1556, 0.7754, 0.8518], ["Al", 0.5132, 0.5666, 0.6098], ["O", 0.1732, 0.6051, 0.8093], ["Mg", 0.8305, 0.3011, 0.5291], ["O", 0.5785, 0.5394, 0.7235], ["Al", 0.1453, 0.4174, 0.6929], ["O", 0.6101, 0.3489, 0.8045], ["O", 0.5557, 0.0195, 0.469], ["O", 0.3671, 0.3827, 0.986], ["O", 0.7308, 0.8373, 0.5704], ["O", 0.9982, 0.2212, 0.5266], ["O", 0.0306, 0.0089, 0.8115], ["O", 0.0337, 0.5246, 0.6761], ["O", 0.4878, 0.7536, 0.5272], ["O", 0.9492, 0.1579, 0.8673], ["O", 0.2093, 0.8245, 0.5565], ["O", 0.3518, 0.4201, 0.8098], ["Al", 0.839, 0.7068, 0.8524], ["Mg", 0.4177, 0.4664, 0.7473], ["Mg", 0.1237, 0.5126, 0.5304], ["Al", 0.0837, 0.0619, 0.8613], ["O", 0.1312, 0.0069, 0.7278], ["Mg", 0.8926, 0.929, 0.6621], ["O", 0.2326, 0.3839, 0.8918], ["Mg", 0.6148, 0.1042, 0.6543], ["O", 0.8311, 0.6562, 0.7974], ["Mg", 0.1527, 0.9704, 0.5963], ["Al", 0.416, 0.101, 0.576], ["O", 0.868, 0.854, 0.4432], ["Mg", 0.1761, 0.8383, 0.9363], ["Al", 0.9253, 0.3613, 0.7463], ["Mg", 0.372, 0.0002, 0.8235], ["O", 0.0023, 0.4697, 0.7809], ["O", 0.2329, 0.3651, 0.6492], ["Mg", 0.2471, 0.7133, 0.7677], ["O", 0.6279, 0.6244, 0.9838], ["O", 0.0147, 0.5311, 0.4753], ["O", 0.4849, 0.1923, 0.621], ["Mg", 0.9796, 0.3165, 0.8336], ["O", 0.7706, 0.0423, 0.625], ["O", 0.9701, 0.9737, 0.5653], ["O", 0.6828, 0.1106, 0.8483], ["O", 0.543, 0.7543, 0.8727], ["Al", 0.8235, 0.4538, 0.9091], ["Al", 0.2797, 0.2872, 0.8488], ["O", 0.0813, 0.9266, 0.8924], ["Al", 0.741, 0.4845, 0.5874], ["O", 0.7789, 0.9781, 0.7709], ["Al", 0.541, 0.303, 0.5817], ["Al", 0.4264, 0.8171, 0.9051], ["O", 0.993, 0.7964, 0.6281], ["O", 0.242, 0.1254, 0.8642]]}, "definitions": "The barrier for holes is the channel's valence edge less the insulator's, and that for electrons is the insulator's conduction edge less the channel's. By our own rule, the glass's valence edge passes over one filled level for every 20 anions, which in oxides usually puts it 0.2 to 0.7 eV under the highest, and with nitrogen can put it further. Its conduction edge passes over up to as many empty levels that are spread over fewer than ten atoms.", "run_times": ["r²SCAN and HSE06 on the channel's crystal in our DFT code (8 atoms): 26 s on 16 vCPUs (Intel Xeon).", "melt, quench and vibrations of the glass with PET-MAD, 6 runs (126 atoms): 1,269 to 2,663 s each on 4 vCPUs (AMD EPYC, Intel Xeon).", "r²SCAN relaxation of the glass in our DFT code, 6 runs (126 atoms): 90 to 244 s each on 16 vCPUs (AMD EPYC, Intel Xeon).", "levels of the glass in our DFT code, once with HSE06 and twice with dielectric-dependent PBE0, 6 runs (126 atoms): 185 to 324 s each on 16 vCPUs (AMD EPYC).", "melt and quench of the insulator on the channel with PET-MAD, 10 runs (248 atoms): 1,133 to 1,748 s each on 16 vCPUs (AMD EPYC).", "r²SCAN relaxation of the stack in our DFT code, 10 runs (248 atoms): 90 to 216 s each on 16 vCPUs (AMD EPYC, Intel Xeon)."]}